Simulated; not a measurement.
{"formula": "Zr6Ru5Pd", "space_group": "Immm", "property": "Bader charges", "method": {"name": "r²SCAN, with Bader's analysis of the density", "program": "our DFT code", "known_error": "In our tests on over 100 crystals, our DFT code's and VASP's mean charges of an element differed by 0.01 e in the median, and by about 0.3 e at most, in perchlorates, where our DFT code's match a calculation with all the electrons."}, "notes": ["Sites are numbered by element in the order of the structure's list, and are given only where an element's atoms differ by 0.05 e or more.", "A Bader charge is not an oxidation state: in a salt it's usually smaller, and in an alloy it also counts how the atoms share the space.", "Our own script averages the atoms' charges, and gives any maximum of the density on a bond between two like atoms of a non-metal or metalloid to those atoms.", "Electrons between the atoms, as in an electride, count as an atom's unless the density has a maximum there."], "structure": {"cell": {"a": 4.633, "b": 6.529, "c": 13.889}, "sites": [["Zr", "4g", 0, 0.2454, 0], ["Zr", "8l", 0, 0.2517, 0.3315], ["Ru", "2b", 0, 0.5, 0.5], ["Ru", "4i", 0, 0, 0.1663], ["Ru", "4j", 0.5, 0, 0.333], ["Pd", "2c", 0.5, 0.5, 0]], "relaxed_in": "r²SCAN", "starting_structure": "a calculated one from the Alexandria database"}, "values": {"mean_charges_e": {"Zr": 1.54, "Ru": -1.58, "Pd": -1.35}, "charges_of_unlike_sites_e": {"Ru1": -1.6, "Ru2": -1.55, "Ru3": -1.6}, "mean_basin_volumes_Å3": {"Zr": 13.3, "Ru": 21.9, "Pd": 20.7}}, "ground_state": {"method": "r²SCAN", "program": "our DFT code", "energy_above_hull_meV_per_atom": 39, "magnetic_order": "none"}, "run_times": {"this_property": ["Our DFT code, r²SCAN single point with Bader charges (12 atoms, 432 k-points): 13 s on 16 vCPUs (AMD EPYC)."]}}